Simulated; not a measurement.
{"case": "Bi in place of Ge at the interface of NiGe(101) on Ge(111)", "method": "The results below are calculated by density functional theory, and not measured. Each follows the name of its functional. The learned potential PET-MAD relaxed 246 starting structures. From its lowest and displacements of the best, r²SCAN in our DFT code (PAW, 500 eV, Gaussian smearing of 0.1 eV) relaxed 28 to 0.02 eV/Å on a shifted 3×3 k-mesh, and gave the listed sites' values on 6×5. The slab has a dipole correction. Its two ends are held, at the distance that PET-MAD's relaxation or else the clean cell gave, unless r²SCAN's stress across it was over 0.3 GPa and so reset that. HSE06, also in our DFT code, ran on the whole cell at r²SCAN's structures. Its value is its difference from r²SCAN on 2×2, added to r²SCAN's. Taking that on 2×2 with another shift instead moves the energies and shifts that are given by up to 0.06 eV. For 4 of HSE06's sites our DFT code warned that a state with a gap or unpaired electrons might lie lower, which wasn't pursued. Band edges are the bulk crystal's in the same functional, placed in the cell by the potential at its atoms. For the lower density, only each region's lowest site, and any undistorted rival of a distorted one, were relaxed again by r²SCAN in a wider cell, with spin where they had it and values on 3×3. The meshes leave a change of under about 0.03 eV between the densities unresolved. A site has spin only where a moment is given. Nothing has spin–orbit coupling.", "check_against_measurements": "This method failed its check against measurements: r²SCAN missed 14 segregation and partition energies at silicides and germanides by 0.46 eV (root mean square), against 0.28 eV for guessing zero, though nearly all of those rest on one study each and about half weren't at equilibrium. Its shifts at the lowest site missed 22 measured changes in the effective barrier, mostly at unknown densities of dopant, by 0.26 eV, against 0.29 eV for guessing no change, and had the right sign for only 11 of the 15 that were 0.1 eV or more. No measurement tested the segregation energy from the semiconductor's interior, which site is lowest, the barriers themselves, or any value in HSE06 or at the lower density.", "numerical_checks": "In 24 cases at contacts, r²SCAN single points in VASP came within 0.08 eV of our DFT code's for one segregation energy each and any shift, and a finer k-mesh moved those by up to 0.04 eV. A longer search found no lower site for that energy but for a form of Se in Si that only a dense sheet can take. A slab thinner by a fifth moved four dopants' energies at one contact by up to 0.07 eV from the semiconductor's interior and 0.13 eV from the metal's.", "limits": "This is one ordered interface at 0 K, with one dopant atom in each cell. It has no steps, dislocations, vacancies, clusters or second phases, which can dominate a real sample, and nothing tests whether so much of the dopant would dissolve.", "interface": "Calculated figures here are r²SCAN's, unless another method is named. NiGe (MnP type, space group Pnma, with a = 5.31, b = 3.45 and c = 5.80 Å before straining) is laid with its (101) face on Ge(111), and its [1 0 −1] direction along the semiconductor's [1 0 −1]. The semiconductor has r²SCAN's own lattice, and the contact is strained to fit it, by +2.0% along that direction and +0.7% across it. That leaves it under a mean tension of 2.8 GPa, which a relaxed film lacks. That stress lowers a dopant's energy inside the contact by about 0.09 eV for each 5 Å³ that it adds, and does the opposite for one that shrinks the crystal. This orientation was picked because it fits a small cell, and needn't be the one in which a real film grows. The Ge ends in a plane of 4 Ge. The next plane has 4 Ge, and the one over it 4 Ni and 2 Ge. At the interface, 3 Ge lie off the contact's own sites, and are counted with it. The bonds from the semiconductor to the contact, up to 1.2 times the sum of the covalent radii, are 4 Ge–Ge of 2.43 to 2.53 Å. The slab has 30 Å of the semiconductor under 16 Å of the contact. The contact's far face is held on the strained crystal's sites, and is bare. Hydrogen closes every bond of the semiconductor's far face. The learned potential PET-MAD searched over where each crystal ends and how the two lie, with single atoms of Ni and Ge added or removed, and r²SCAN relaxed 10 of its lowest structures. The lowest of those was taken. Short anneals with that potential then found no lower arrangement of the same atoms, and in r²SCAN another is only 0.17 eV higher. The search may have missed a lower structure, and kept only abrupt ones, so any mixing or further reaction of the two crystals is left out. The structure wasn't compared with a measured one.", "definitions": "The segregation energy is that of the cell with Bi on the lowest site found at the interface, less that with it on the lowest found in one side's interior, both in place of Ge. It is negative where the dopant prefers the interface, which reaches from about 4.8 Å under the boundary to 3.7 Å over it. The boundary is the height at which Ge, below, meets NiGe. The energies in sites count from that lowest site at the interface. Every cell is neutral and has one dopant, so in an interior too the dopants form a sheet. Its carriers can pass to the other side, 1 to 2 nm away, so that reference isn't a bulk crystal's at a set Fermi level. The shift is the doped cell's barrier for electrons less the clean cell's, from the electrostatic potential at the deep atoms of each side, so that it includes any band bending in the first 1 to 2 nm. The barrier for holes changes by as much the other way. A barrier lies between the Fermi level and a band edge of bulk Ge, and is negative where the Fermi level is in that band. Bi was also tried in place of Ni or as an interstitial, with DFT only where the potential put that near the lowest. Sites that replace different atoms are compared at the chemical potentials that the crystals Ge and NiGe set.", "warnings": ["HSE06 had a coarse k-mesh here, on which other contacts' shifts were up to about 0.1 eV off.", "Some of these results are doubtful; see the notes after them."], "dopant_density_in_1e14_per_cm2": 1.79, "segregation_energy_eV": {"from the interior of Ge": {"r2SCAN": -1.32, "HSE06": -1.39}, "from the interior of NiGe": {"r2SCAN": -1.0, "HSE06": -0.95}}, "electron_barrier_shift_eV": {"r2SCAN": 0.04, "HSE06": 0.06}, "lowest_site_at_the_interface": {"relaxed_in": "r2SCAN", "place": "the first atomic layer of NiGe", "sort": "in place of Ge", "height_over_the_boundary_A": 1.0, "neighbours": "4 Ge at 2.73 to 3.21 Å and 2 Ni at 2.74 to 2.79 Å", "replaces_atom": 79, "moved_off_that_site_A": 0.7}, "partition_energy_eV": {"inside NiGe less inside Ge": {"r2SCAN": -0.32, "HSE06": -0.44}}, "barriers_eV": {"r2SCAN": {"clean": {"for electrons": 0.25, "for holes": 0.11}, "doped": {"for electrons": 0.29, "for holes": 0.07}}, "HSE06": {"clean": {"for electrons": 0.46, "for holes": 0.29}, "doped": {"for electrons": 0.52, "for holes": 0.23}}}, "at_a_lower_density_in_r2SCAN": {"dopant_density_in_1e14_per_cm2": 0.9, "segregation_energy_eV": {"from the interior of Ge": -1.23, "from the interior of NiGe": -1.1}, "electron_barrier_shift_eV": 0.02, "neighbours_at_the_interface": "4 Ge at 2.72 to 3.21 Å and 2 Ni at 2.74 to 2.79 Å"}, "sites": [{"relaxed_in": "r2SCAN", "place": "the interior of Ge", "sort": "in place of Ge", "height_over_the_boundary_A": -15.1, "neighbours": "4 Ge at 2.70 to 2.72 Å", "replaces_atom": 33, "counts_as_the_interface": false, "energy_eV": {"r2SCAN": 1.32, "HSE06": 1.39}, "raises_the_upper_ends_levels_against_the_lowers_by_eV": {"r2SCAN": 0.54}}, {"relaxed_in": "r2SCAN", "place": "the sixth atomic layer of Ge", "sort": "in place of Ge", "height_over_the_boundary_A": -8.5, "neighbours": "4 Ge at 2.71 to 2.73 Å", "replaces_atom": 61, "counts_as_the_interface": false, "energy_eV": {"r2SCAN": 1.2}, "raises_the_upper_ends_levels_against_the_lowers_by_eV": {"r2SCAN": 0.48}}, {"relaxed_in": "r2SCAN", "place": "the third atomic layer of Ge", "sort": "in place of Ge", "height_over_the_boundary_A": -4.3, "neighbours": "4 Ge at 2.70 to 2.80 Å", "replaces_atom": 64, "counts_as_the_interface": true, "energy_eV": {"r2SCAN": 0.93, "HSE06": 0.95}, "electron_barrier_shift_eV": {"r2SCAN": -0.39, "HSE06": -0.48}}, {"relaxed_in": "r2SCAN", "place": "the first atomic layer of Ge", "sort": "in place of Ge", "height_over_the_boundary_A": -0.7, "neighbours": "4 Ge at 2.72 to 2.98 Å", "replaces_atom": 112, "moved_off_that_site_A": 0.6, "largest_move_of_another_atom_A": 1.1, "counts_as_the_interface": true, "energy_eV": {"r2SCAN": 0.56}, "electron_barrier_shift_eV": {"r2SCAN": 0.04}}, {"relaxed_in": "r2SCAN", "place": "the first atomic layer of NiGe", "sort": "in place of Ge", "height_over_the_boundary_A": 0.9, "neighbours": "2 Ni at 2.57 to 2.64 Å and 2 Ge at 2.70 to 2.78 Å", "replaces_atom": 82, "largest_move_of_another_atom_A": 0.8, "counts_as_the_interface": true, "energy_eV": {"r2SCAN": 0.12}, "electron_barrier_shift_eV": {"r2SCAN": 0.02}}, {"relaxed_in": "r2SCAN", "place": "the first atomic layer of NiGe", "sort": "in place of Ge", "height_over_the_boundary_A": 1.0, "neighbours": "2 Ni at 2.61 to 2.62 Å and 2 Ge at 2.69 to 2.74 Å", "replaces_atom": 82, "counts_as_the_interface": true, "energy_eV": {"r2SCAN": 0.24}, "electron_barrier_shift_eV": {"r2SCAN": -0.13}}, {"relaxed_in": "r2SCAN", "place": "the first atomic layer of NiGe", "sort": "in place of Ge", "height_over_the_boundary_A": 1.0, "neighbours": "4 Ge at 2.73 to 3.21 Å and 2 Ni at 2.74 to 2.79 Å", "replaces_atom": 79, "moved_off_that_site_A": 0.7, "counts_as_the_interface": true, "energy_eV": {"r2SCAN": 0.0, "HSE06": 0.0}, "electron_barrier_shift_eV": {"r2SCAN": 0.04, "HSE06": 0.06}}, {"relaxed_in": "r2SCAN", "place": "the first atomic layer of NiGe", "sort": "in place of Ge", "height_over_the_boundary_A": 1.1, "neighbours": "3 Ge at 2.75 to 2.97 Å and 3 Ni at 2.77 to 2.81 Å", "replaces_atom": 79, "counts_as_the_interface": true, "energy_eV": {"r2SCAN": 0.06, "HSE06": 0.08}, "electron_barrier_shift_eV": {"r2SCAN": -0.05, "HSE06": -0.05}}, {"relaxed_in": "r2SCAN", "place": "the interior of NiGe", "sort": "in place of Ge", "height_over_the_boundary_A": 7.2, "neighbours": "6 Ni at 2.57 to 2.69 Å and 2 Ge at 3.05 Å", "replaces_atom": 110, "counts_as_the_interface": false, "energy_eV": {"r2SCAN": 1.0, "HSE06": 0.95}}, {"relaxed_in": "r2SCAN", "place": "the interior of NiGe", "sort": "in place of Ge", "height_over_the_boundary_A": 8.2, "neighbours": "6 Ni at 2.54 to 2.68 Å and 2 Ge at 3.03 Å", "replaces_atom": 136, "counts_as_the_interface": false, "energy_eV": {"r2SCAN": 1.09}}], "change_in_an_electrons_potential_energy": {"about": "In r²SCAN, with the dopant on that lowest site: the median over the other atoms in slices of 4 Å, against the deep atoms of Ge.", "height_over_the_boundary_A": [-30, -26, -21, -18, -15, -10, -6, -2, 2, 6, 10, 14, 17], "eV": [0.0, 0.0, 0.0, 0.0, 0.0, 0.0, 0.01, 0.02, 0.06, -0.02, -0.04, -0.04, -0.04]}, "structures": {"about": "Cartesian positions in Å, both relaxed in r²SCAN. The doped one has the lowest site at the interface, and began from PET-MAD's relaxed structure. Atoms count from 1.", "cell": [[0.0, 6.9508, 0.0], [-8.0261, 0.0, 0.0], [0.0, 0.0, 62.732]], "boundary_z": 39.51, "held_atoms": [1, 2, 7, 8, 13, 14, 19, 20, 25, 26, 27, 28, 125, 126, 127, 128, 129, 130, 131, 132, 145, 146, 147, 148, 149, 150, 151, 152], "clean": ["Ge -0.006 2.322 8.041", "Ge -6.026 3.480 8.822", "Ge -6.026 3.482 11.270", "Ge -4.020 4.640 12.090", "Ge -4.020 4.641 14.545", "Ge -2.014 5.799 15.365", "Ge -2.013 5.797 8.042", "Ge -0.006 0.005 8.822", "Ge -0.007 0.007 11.270", "Ge -6.026 1.164 12.090", "Ge -6.027 1.165 14.545", "Ge -4.020 2.323 15.365", "Ge -4.019 2.322 8.041", "Ge -2.013 3.480 8.822", "Ge -2.013 3.482 11.270", "Ge -0.007 4.640 12.090", "Ge -0.007 4.641 14.545", "Ge -6.027 5.799 15.365", "Ge -6.026 5.797 8.043", "Ge -4.019 0.005 8.822", "Ge -4.020 0.007 11.270", "Ge -2.013 1.164 12.090", "Ge -2.014 1.165 14.545", "Ge -0.007 2.323 15.365", "H -0.006 2.323 6.500", "H -2.013 5.798 6.501", "H -4.019 2.323 6.500", "H -6.025 5.798 6.502", "Ge -2.014 5.800 17.823", "Ge -0.008 0.007 18.643", "Ge -0.009 0.008 21.101", "Ge -6.028 1.166 21.921", "Ge -6.029 1.167 24.379", "Ge -4.024 2.325 25.202", "Ge -4.026 2.326 27.661", "Ge -2.019 3.484 28.479", "Ge -2.022 3.485 30.938", "Ge -0.024 4.648 31.765", "Ge -0.035 4.649 34.227", "Ge -6.049 5.809 35.017", "Ge -4.021 2.324 17.822", "Ge -2.015 3.482 18.642", "Ge -2.015 3.483 21.100", "Ge -0.008 4.640 21.918", "Ge -0.008 4.641 24.375", "Ge -6.029 5.799 25.196", "Ge -6.030 5.801 27.653", "Ge -4.020 6.952 28.466", "Ge -4.017 6.949 30.920", "Ge -2.023 1.163 31.747", "Ge -2.025 1.165 34.204", "Ge -8.017 2.300 34.956", "Ge -6.027 5.800 17.823", "Ge -4.021 0.007 18.643", "Ge -4.021 0.008 21.102", "Ge -2.015 1.166 21.922", "Ge -2.016 1.168 24.381", "Ge -0.009 2.325 25.202", "Ge -0.009 2.327 27.662", "Ge -6.031 3.489 28.486", "Ge -6.033 3.493 30.948", "Ge -4.021 4.641 31.777", "Ge -4.027 4.644 34.248", "Ge -2.035 5.823 35.089", "Ge -0.008 2.324 17.822", "Ge -6.027 3.482 18.642", "Ge -6.027 3.483 21.099", "Ge -4.021 4.640 21.920", "Ge -4.022 4.642 24.378", "Ge -2.013 5.799 25.195", "Ge -2.012 5.799 27.651", "Ge -0.009 0.008 28.477", "Ge -0.008 0.012 30.936", "Ge -6.013 1.166 31.733", "Ge -6.000 1.164 34.180", "Ge -4.014 2.322 35.071", "Ge -6.078 5.811 37.467", "Ge -4.112 6.954 38.382", "Ge -7.964 0.063 40.927", "Ge -7.977 2.307 37.386", "Ge -6.030 3.505 38.293", "Ge -6.641 3.555 40.667", "Ge -2.027 5.845 37.581", "Ge -8.029 0.047 38.395", "Ge -4.671 0.061 40.806", "Ge -4.017 2.326 37.555", "Ge -1.082 3.547 40.487", "Ni -2.275 0.048 42.205", "Ni -6.304 1.597 42.041", "Ni -5.006 1.842 44.483", "Ni -0.967 0.069 44.593", "Ge -3.334 0.061 44.388", "Ge -0.701 1.762 42.848", "Ge -3.906 1.905 42.314", "Ge -6.565 0.069 43.839", "Ni -6.703 0.063 46.106", "Ni -2.711 1.747 46.065", "Ge -5.125 1.802 46.818", "Ge -0.359 1.810 46.152", "Ni -2.264 3.545 42.375", "Ni -6.302 5.488 42.055", "Ni -5.013 5.233 44.486", "Ni -0.892 3.533 44.528", "Ge -3.278 3.539 44.563", "Ge -0.687 5.313 42.870", "Ge -3.919 5.167 42.320", "Ge -6.562 3.535 43.627", "Ni -6.707 3.538 46.000", "Ni -2.712 5.328 46.067", "Ge -5.127 5.274 46.819", "Ge -0.361 5.267 46.146", "Ge -1.939 3.469 38.216", "Ni -1.386 1.806 48.410", "Ni -5.403 0.063 48.461", "Ge -7.751 0.062 48.330", "Ge -2.991 0.062 47.696", "Ni -3.100 0.062 49.995", "Ni -7.123 1.804 49.917", "Ni -5.828 1.801 52.296", "Ni -1.772 0.061 52.331", "Ge -4.134 0.062 52.246", "Ge -1.509 1.803 50.728", "Ge -4.775 1.804 50.064", "Ge -7.402 0.062 51.544", "Ni -7.453 0.061 53.860", "Ni -3.458 1.799 53.819", "Ni -2.141 1.799 56.191", "Ni -6.135 0.061 56.232", "Ge -0.462 0.061 56.109", "Ge -5.868 1.799 54.613", "Ge -1.105 1.799 53.941", "Ge -3.726 0.061 55.438", "Ni -1.385 5.270 48.410", "Ni -5.388 3.538 48.443", "Ge -7.731 3.538 48.306", "Ge -2.971 3.538 47.657", "Ni -3.096 3.537 49.983", "Ni -7.122 5.270 49.917", "Ni -5.828 5.273 52.295", "Ni -1.773 3.537 52.336", "Ge -4.132 3.537 52.239", "Ge -1.509 5.271 50.727", "Ge -4.775 5.271 50.064", "Ge -7.409 3.537 51.545", "Ni -7.453 3.537 53.860", "Ni -3.458 5.274 53.819", "Ni -2.141 5.274 56.191", "Ni -6.135 3.537 56.232", "Ge -0.462 3.537 56.109", "Ge -5.868 5.274 54.613", "Ge -1.105 5.274 53.941", "Ge -3.726 3.537 55.438"], "doped": ["Ge -0.006 2.322 7.766", "Ge -6.026 3.480 8.547", "Ge -6.035 3.488 10.996", "Ge -4.030 4.647 11.817", "Ge -4.038 4.653 14.273", "Ge -2.032 5.811 15.094", "Ge -2.013 5.797 7.767", "Ge -0.006 0.005 8.547", "Ge -0.015 0.013 10.996", "Ge -6.036 1.171 11.817", "Ge -6.044 1.177 14.273", "Ge -4.039 2.335 15.094", "Ge -4.019 2.322 7.766", "Ge -2.012 3.480 8.547", "Ge -2.022 3.488 10.996", "Ge -0.017 4.647 11.817", "Ge -0.025 4.653 14.273", "Ge -6.046 5.811 15.094", "Ge -6.026 5.797 7.767", "Ge -4.019 0.005 8.547", "Ge -4.028 0.013 10.996", "Ge -2.023 1.171 11.817", "Ge -2.031 1.177 14.273", "Ge -0.026 2.336 15.094", "H -0.006 2.323 6.225", "H -2.013 5.798 6.226", "H -4.019 2.323 6.225", "H -6.025 5.798 6.226", "Ge -2.041 5.817 17.552", "Ge -0.036 0.025 18.373", "Ge -0.044 0.032 20.832", "Ge -6.064 1.189 21.654", "Ge -6.073 1.195 24.113", "Ge -4.069 2.354 24.938", "Ge -4.079 2.360 27.398", "Ge -2.070 3.517 28.214", "Ge -2.080 3.522 30.674", "Ge -0.086 4.701 31.497", "Ge -0.103 4.721 33.958", "Ge -6.094 5.840 34.767", "Ge -4.047 2.341 17.552", "Ge -2.042 3.500 18.373", "Ge -2.050 3.506 20.832", "Ge -0.045 4.665 21.651", "Ge -0.052 4.671 24.109", "Ge -6.075 5.829 24.934", "Ge -6.084 5.835 27.393", "Ge -4.074 6.988 28.208", "Ge -4.079 6.988 30.664", "Ge -2.088 1.204 31.498", "Ge -2.098 1.214 33.962", "Ge -8.084 2.380 34.670", "Ge -6.054 5.817 17.552", "Ge -4.048 0.024 18.374", "Ge -4.057 0.031 20.833", "Ge -2.052 1.189 21.654", "Ge -2.061 1.196 24.114", "Ge -0.054 2.355 24.932", "Ge -0.063 2.362 27.390", "Ge -6.088 3.520 28.220", "Ge -6.100 3.527 30.683", "Ge -4.086 4.671 31.498", "Ge -4.100 4.664 33.962", "Ge -2.135 5.859 34.814", "Ge -0.034 2.342 17.552", "Ge -6.055 3.500 18.373", "Ge -6.063 3.506 20.832", "Ge -4.058 4.664 21.654", "Ge -4.066 4.671 24.114", "Ge -2.059 5.828 24.932", "Ge -2.065 5.834 27.391", "Ge -0.063 0.048 28.214", "Ge -0.070 0.061 30.674", "Ge -6.074 1.203 31.487", "Ge -6.064 1.207 33.943", "Ge -4.086 2.362 34.852", "Ge -6.080 5.801 37.229", "Ge -4.192 7.010 38.259", "Bi -8.350 0.565 40.476", "Ge -8.058 2.413 37.090", "Ge -6.110 3.517 38.148", "Ge -6.759 3.607 40.557", "Ge -2.175 5.848 37.309", "Ge -8.110 0.069 37.801", "Ge -4.835 0.044 40.757", "Ge -4.086 2.366 37.357", "Ge -1.205 3.271 40.332", "Ni -2.335 0.023 42.255", "Ni -6.317 1.673 42.031", "Ni -5.021 1.814 44.486", "Ni -0.989 0.007 44.593", "Ge -3.357 0.055 44.407", "Ge -0.740 1.804 43.066", "Ge -3.917 1.892 42.267", "Ge -6.585 0.044 43.768", "Ni -6.694 0.069 46.070", "Ni -2.715 1.754 46.059", "Ge -5.126 1.797 46.818", "Ge -0.368 1.798 46.137", "Ni -2.248 3.543 42.360", "Ni -6.244 5.332 42.116", "Ni -5.015 5.242 44.513", "Ni -0.938 3.610 44.578", "Ge -3.305 3.533 44.530", "Ge -0.641 5.292 42.776", "Ge -3.912 5.157 42.301", "Ge -6.568 3.517 43.652", "Ni -6.712 3.523 46.013", "Ni -2.712 5.310 46.051", "Ge -5.128 5.272 46.825", "Ge -0.346 5.279 46.175", "Ge -2.011 3.511 38.043", "Ni -1.387 1.801 48.409", "Ni -5.396 0.057 48.462", "Ge -7.743 0.060 48.322", "Ge -2.985 0.057 47.681", "Ni -3.092 0.059 49.985", "Ni -7.119 1.800 49.915", "Ni -5.823 1.798 52.294", "Ni -1.771 0.061 52.333", "Ge -4.129 0.060 52.244", "Ge -1.504 1.799 50.728", "Ge -4.768 1.801 50.063", "Ge -7.399 0.060 51.545", "Ni -7.453 0.061 53.860", "Ni -3.458 1.799 53.819", "Ni -2.141 1.799 56.191", "Ni -6.135 0.061 56.232", "Ge -0.462 0.061 56.109", "Ge -5.868 1.799 54.613", "Ge -1.105 1.799 53.941", "Ge -3.726 0.061 55.438", "Ni -1.387 5.269 48.413", "Ni -5.384 3.534 48.444", "Ge -7.731 3.535 48.307", "Ge -2.969 3.534 47.655", "Ni -3.084 3.535 49.980", "Ni -7.116 5.269 49.920", "Ni -5.823 5.273 52.292", "Ni -1.769 3.536 52.337", "Ge -4.127 3.536 52.241", "Ge -1.503 5.273 50.731", "Ge -4.766 5.268 50.063", "Ge -7.402 3.534 51.546", "Ni -7.453 3.537 53.860", "Ni -3.458 5.274 53.819", "Ni -2.141 5.274 56.191", "Ni -6.135 3.537 56.232", "Ge -0.462 3.537 56.109", "Ge -5.868 5.274 54.613", "Ge -1.105 5.274 53.941", "Ge -3.726 3.537 55.438"]}, "notes_on_the_results": {"warnings": ["On some of the other sites r²SCAN's Fermi level reaches a band edge, which limits their shifts.", "In r²SCAN a site about halfway to the interior of Ge differs from the like site there by −0.13 eV, so that reference depends on its depth or its neighbours."]}, "run_times": ["r²SCAN relaxation in our DFT code, 37 runs (152 to 153 atoms): 476 to 1,475 s each on 16 vCPUs (AMD EPYC, Intel Xeon).", "search of the dopant's sites with the learned potential PET-MAD (152 atoms): 417 s on 16 vCPUs (Intel Xeon).", "r²SCAN single point in our DFT code, 14 runs (2 to 152 atoms): 5 to 219 s each on 16 vCPUs (AMD EPYC).", "r²SCAN single point in our DFT code, 19 runs (152 to 304 atoms): 239 to 1,337 s each on 32 vCPUs (AMD EPYC).", "HSE06 single point in our DFT code, 12 runs (152 atoms): 239 to 509 s each on 32 vCPUs (AMD EPYC).", "r²SCAN relaxation in our DFT code, 5 runs (304 atoms): 774 to 1,242 s each on 32 vCPUs (AMD EPYC).", "r²SCAN band edges of a bulk crystal in our DFT code, 2 runs (2 atoms): 6 to 7 s each on 16 vCPUs (AMD EPYC).", "HSE06 band edges of a bulk crystal in our DFT code (2 atoms): 9 s on 16 vCPUs (AMD EPYC)."]}